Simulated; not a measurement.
{"formula": "Na6ZnSn2", "space_group": "C2/m", "property": "phonon spectrum", "method": {"name": "harmonic phonons by finite displacements in r²SCAN", "program": "The DFT code for the forces and phonopy 4.13 for the interpolation, with our own scripts for the force constants and sums", "known_error": "In our tests on crystals that r²SCAN makes metals without moments, the entropy at 298 K was typically 2% from the measured one and at worst 13% too low (13 crystals), the highest optical frequency at Γ, without any longitudinal shift, typically 4% and at worst 14% (14), and the zone's boundary wasn't tested."}, "notes": ["The force constants are from frozen waves at 6 distinct wavevectors, on a superlattice that is at least 10 Å across. The softest waves were calculated again with more k-points.", "The sums over the modes are given whether or not the crystal survives to each temperature, and leave out anharmonicity and thermal expansion.", "The k-points can move a metal's low modes far: in our tests a denser mesh raised one by half in one metal, and made a large imaginary one real in another.", "An instability that the Fermi surface causes between the calculated wavevectors could be missed, as could a weak one to a uniform strain.", "The Debye temperature is that of a Debye spectrum with the same mean frequency, and can lie far from the usual one, which rests on the sound waves.", "The dispersion's lines are in the reciprocal axes of the conventional cell, and run from Γ up to the wave that doubles the primitive cell. A point with * is interpolated, which is least sure for the lowest branches, and can make a real mode imaginary. Without the LO–TO splitting, its longitudinal modes may be too low at ζ = 0, and any interpolated point is less sure.", "Wavevectors q are in the reciprocal axes of the conventional cell.", "The values leave out spin–orbit coupling."], "caution": "Some of these results are doubtful; see the notes after them.", "values": {"has_imaginary_modes": null, "highest_frequency_cm-1": 243, "optical_frequencies_at_gamma_cm-1": [41, 51, 56, 63, 64, 77, 85, 88, 106, 115, 119, 119, 121, 130, 140, 141, 150, 152, 167, 171, 175, 181, 187, 237], "frequencies_at_zone_boundary_cm-1": {"q = (1/2, 1/2, 1/2)": [16, 40, 46, 55, 69, 70, 72, 80, 80, 86, 93, 95, 107, 110, 117, 124, 128, 135, 141, 143, 155, 162, 166, 183, 186, 190, 236], "q = (0, 0, 1/2)": [23, 24, 28, 33, 49, 59, 66, 68, 81, 89, 96, 103, 104, 109, 124, 126, 129, 140, 140, 151, 153, 172, 175, 175, 182, 186, 243], "q = (1, 0, 1/2)": [24, 43, 49, 54, 68, 68, 69, 73, 74, 81, 91, 100, 100, 113, 119, 122, 125, 132, 146, 147, 159, 159, 165, 183, 187, 190, 234], "q = (1/2, 1/2, 0)": [33, 41, 47, 51, 68, 70, 73, 75, 82, 83, 91, 96, 102, 115, 121, 124, 127, 130, 143, 147, 153, 167, 167, 174, 190, 191, 231], "q = (1, 0, 0)": [41, 51, 52, 56, 57, 64, 68, 73, 76, 80, 103, 104, 105, 108, 109, 113, 127, 144, 145, 151, 155, 157, 157, 183, 185, 192, 234]}, "dispersion_cm-1": {"(ζ, 0, 0)": {"ζ = 0": [0, 0, 0, 41, 51, 56, 63, 64, 77, 85, 88, 106, 115, 119, 119, 121, 130, 140, 141, 150, 152, 167, 171, 175, 181, 187, 237], "ζ = 1/2*": [27, 30, 41, 47, 52, 63, 63, 66, 85, 89, 91, 96, 105, 116, 117, 117, 132, 139, 144, 149, 156, 163, 165, 182, 182, 187, 235], "ζ = 1": [41, 51, 52, 56, 57, 64, 68, 73, 76, 80, 103, 104, 105, 108, 109, 113, 127, 144, 145, 151, 155, 157, 157, 183, 185, 192, 234]}, "(0, ζ, 0)": {"ζ = 0": [0, 0, 0, 41, 51, 56, 63, 64, 77, 85, 88, 106, 115, 119, 119, 121, 130, 140, 141, 150, 152, 167, 171, 175, 181, 187, 237], "ζ = 1/2*": [37, 51, 52, 53, 55, 65, 72, 77, 78, 84, 85, 101, 104, 120, 121, 125, 127, 134, 139, 145, 156, 164, 169, 171, 185, 196, 231], "ζ = 1": [41, 51, 52, 56, 57, 64, 68, 73, 76, 80, 103, 104, 105, 108, 109, 113, 127, 144, 145, 151, 155, 157, 157, 183, 185, 192, 234]}, "(0, 0, ζ)": {"ζ = 0": [0, 0, 0, 41, 51, 56, 63, 64, 77, 85, 88, 106, 115, 119, 119, 121, 130, 140, 141, 150, 152, 167, 171, 175, 181, 187, 237], "ζ = 1/4*": [14, 14, 30, 36, 46, 59, 62, 66, 79, 89, 91, 106, 108, 114, 117, 124, 134, 138, 144, 151, 153, 167, 173, 177, 181, 186, 240], "ζ = 1/2": [23, 24, 28, 33, 49, 59, 66, 68, 81, 89, 96, 103, 104, 109, 124, 126, 129, 140, 140, 151, 153, 172, 175, 175, 182, 186, 243]}}, "density_of_states": {"bin_width_cm-1": 20, "percent_of_modes": [1, 6, 11, 15, 11, 12, 12, 11, 9, 8, 0, 3, 0]}, "mean_frequency_cm-1": 114, "mean_frequency_by_element_cm-1": {"Na": 124, "Zn": 112, "Sn": 83}, "debye_temperature_of_the_mean_frequency_K": 218, "widest_gap_cm-1": 33, "branch_groups": [{"branches": 26, "range_cm-1": [0, 198], "kinetic_energy_percent": {"Na": 69, "Sn": 22}}, {"branches": 1, "range_cm-1": [231, 243], "kinetic_energy_percent": {"Zn": 72, "Sn": 23}}], "zero_point_energy_meV_per_atom": 21.2, "vibrational_free_energy_meV_per_atom": {"50 K": 20, "100 K": 13, "200 K": -15, "298 K": -55, "600 K": -221, "1000 K": -501}, "vibrational_entropy_J_per_K_mol_atoms": {"50 K": 7.7, "100 K": 18.8, "200 K": 33.9, "298 K": 43.5, "600 K": 60.6, "1000 K": 73.3}, "isochoric_heat_capacity_J_per_K_mol_atoms": {"50 K": 12.0, "100 K": 19.6, "200 K": 23.4, "298 K": 24.2, "600 K": 24.8, "1000 K": 24.9}, "isochoric_specific_heat_at_298_K_J_per_g_K": 0.494, "mean_on_site_force_constant_N_per_m": {"Na": 24, "Zn": 70, "Sn": 65}, "rms_displacement_along_one_axis_at_298_K_Å": null, "rms_displacement_along_one_axis_at_0_K_Å": null, "rms_displacement_by_axis_at_298_K_Å": null}, "structure": {"cell": {"a": 10.017, "b": 5.459, "c": 9.329, "beta": 98.34}, "sites": [["Na", "4i", 0.1743, 0, 0.5916], ["Na", "4i", 0.2929, 0, 0.9305], ["Na", "4i", 0.4701, 0, 0.2729], ["Zn", "2a", 0, 0, 0], ["Sn", "4i", 0.145, 0, 0.2496]], "relaxed_in": "r²SCAN", "starting_structure": "a measured one from the Crystallography Open Database"}, "ground_state": {"method": "r²SCAN", "program": "dft", "energy_above_hull_meV_per_atom": 0, "magnetic_order": "none"}, "notes_on_the_results": {"notes": ["With so small a gap the electrons are smeared by 0.15 eV, as a metal's are, which can put some of them across it.", "The band gap in r²SCAN is too small for Born charges, so the LO–TO splitting is left out near Γ, and the top of each band of modes may be too low. So may the highest frequency, and any gap between the bands may be too wide or not be real.", "The zone's boundary is listed only where a wave doubles the cell. The softest mode there has 59% of its kinetic energy on Na, 28% on Zn and 13% on Sn. Na moves furthest.", "A mode at Γ or on the zone's boundary is too soft, beside the calculation's noise, to be sure of its frequency or that it's real, so the displacements are unsettled and may be far off, and the sums at 50 to 200 K are less sure than the rest.", "It's calculated as a metal, without LO–TO splitting, so if the real crystal has a gap, the top of each band of modes may be too low.", "The remaining notes are on the crystal's structure and ground state.", "In r²SCAN, a gap as narrow as this crystal's is often half the real one, or less."]}, "run_times": {"this_property": ["r²SCAN single point (9 atoms, 256 k-points): 26 s on 4 vCPUs (AMD EPYC).", "r²SCAN single point, 131 runs: from 14 s (9 atoms, 256 k-points) to 96 s (18 atoms, 320 k-points) on 16 vCPUs (AMD EPYC), summing to 90 min.", "phonopy, phonon spectrum and thermal properties from given force constants (9 atoms): 2 s on 4 vCPUs (AMD EPYC).", "phonopy, phonon density of states from given force constants (9 atoms): 2 s on 4 vCPUs (AMD EPYC).", "phonopy, phonon dispersion from given force constants (9 atoms): 2 s on 4 vCPUs (AMD EPYC).", "Together these used 24 vCPU-hours."]}}